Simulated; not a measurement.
{"formula": "BaGa2HfCl8", "space_group": "P2/m", "property": "relaxed structure and formation energy", "method": {"name": "r²SCAN+rVV10", "program": "dft", "known_error": "On layered crystals in our tests, it missed measured formation enthalpies by 0.08 eV per atom and volumes by 1.9% on average. Its competing phases and elements may have used any of our builds. Put on one zero, their energies agreed within 0.13 meV per atom in nine of ten, but about one magnetic run in fifty ended in another state."}, "notes": ["The values with spin–orbit coupling rest on a further run, with no atom moved. All the others leave it out.", "The hull is built from a list of measured and predicted phases of these elements, in the same method. Most of those were relaxed by a learned potential and then loosely by DFT, which in a few left the potential's cell as it was.", "In our tests the cohesive energies of 22 transition metals missed by 0.4 eV per atom on average, and a compound carries its elements' errors in proportion.", "A label such as Cl1 counts that element's sites, in the structure's order.", "The formation energy is relative to bcc Ba, α-Ga, hcp Hf and Cl₂ molecules.", "Our list of phases has no other structure of this formula, so none was compared.", "The gap of a halide in r²SCAN+rVV10 is typically 25 to 35% too narrow, by our tests."], "caution": "Some of these results are doubtful; see the notes after them.", "values": {"formation_energy_eV_per_atom": -1.867, "energy_above_hull_meV_per_atom": 124, "cohesive_energy_eV_per_atom": 3.99, "band_gap_eV": 2.79, "gap_is_direct": false, "least_direct_gap_eV": 2.94, "density_g_per_cm3": 3.51, "volume_Å3_per_atom": 29.11, "magnetic_order": "none", "formation_energy_with_spin_orbit_eV_per_atom": -1.866, "band_gap_with_spin_orbit_eV": 2.76, "least_direct_gap_with_spin_orbit_eV": 2.91, "dimensions_of_bonding": 2, "is_polar": false, "nearest_neighbours_Å": {"Hf–Cl": 2.41, "Ga–Cl": 2.8, "Ba–Cl": 3.06}, "neighbours": {"Ba": "8 Cl (2 at 3.06, 4 at 3.13 and 2 at 3.80 Å)", "Ga": "6 Cl (2 at 2.80, 2 at 3.07 and 2 at 3.21 Å) [2 more Cl at 3.84 Å]", "Hf": "6 Cl (2 at 2.41 and 4 at 2.48 Å) [HfCl₆ octahedron, angles 87 to 93°]", "Cl1": "2 Ga at 2.80 Å and 2 Ba at 3.06 and 3.80 Å", "Cl2": "1 Hf at 2.41 Å and 2 Ga at 3.07 Å", "Cl3": "1 Hf at 2.48 Å, 1 Ba at 3.13 Å and 1 Ga at 3.21 Å"}, "lowest_mixture_of_other_formulas": [{"formula": "BaHfCl6", "space_group": "C2/c", "share_of_atoms": 0.667, "formation_energy_eV_per_atom": -2.515, "structure_is_by_analogy": true}, {"formula": "GaCl2", "space_group": "C2/m", "share_of_atoms": 0.25, "formation_energy_eV_per_atom": -1.258, "structure_is_by_analogy": true}, {"formula": "Ga", "share_of_atoms": 0.083}], "energy_above_that_mixture_meV_per_atom": 124}, "structure": {"cell": {"a": 5.84, "b": 8.759, "c": 7.262, "beta": 109.86}, "sites": [["Ba", "1a", 0, 0, 0], ["Ga", "2l", 0.5, 0.2443, 0.5], ["Hf", "1b", 0, 0.5, 0], ["Cl", "2m", 0.5363, 0, 0.2622], ["Cl", "2n", 0.4257, 0.5, 0.1968], ["Cl", "4o", 0.0523, 0.2972, 0.7788]], "relaxed_in": "r²SCAN+rVV10", "before_relaxation": {"source": "a calculated one from the Alexandria database", "space_group": "P2/m", "cell": {"a": 6.866, "b": 8.699, "c": 6.907, "beta": 91.73}, "sites": [["Ba", "1a", 0, 0, 0], ["Ga", "2l", 0.5, 0.2434, 0.5], ["Hf", "1b", 0, 0.5, 0], ["Cl", "2m", 0.3512, 0, 0.285], ["Cl", "2n", 0.2953, 0.5, 0.2007], ["Cl", "4o", 0.1392, 0.2966, 0.7905]]}}, "notes_on_the_results": {"notes": ["DFT reaches this structure both by itself and after a learned potential has taken the relaxation's first steps. No distortion of lower symmetry was looked for, except any that an order of spins or orbitals brings, so the crystal may be unstable against one.", "The crystal's relaxation moved far from the starting structure.", "Through its 8 Cl, Ba shares edges with 2 Ba, 4 Ga and 2 Hf, and corners with 4 Ga. Through its 6 Cl, Ga shares edges with 2 Ba, 2 Ga and 2 Hf, and corners with 2 Ba. Through its 6 Cl, Hf shares edges with 2 Ba and 4 Ga.", "The strongest bonds, judged by their lengths, form layers, and the shortest contact between those is Cl–Cl at 3.26 Å.", "The GaCl₂ in the mixture lies 30 meV per atom below a measured form, which is in space group Pnna (COD 2107309).", "No moments survive from a start with parallel spins.", "The band gap is indirect, from the zone-boundary point k = (0, 0.5, 0.5) to the zone-boundary point k = (0.5, 0, 0). The least direct gap lies at Γ. Here k is in the reciprocal axes of the conventional cell."]}, "run_times": {"relaxation_and_ground_state": ["The learned potential PET-MAD, first guess at the structure, which DFT may not use (12 atoms): 11 s on 4 vCPUs (AMD EPYC).", "r²SCAN+rVV10 single point, 3 runs (12 atoms): from 11 s (20 k-points) to 14 s (24 k-points, spin-polarised) on 4 vCPUs (Intel Xeon), summing to 39 s.", "r²SCAN+rVV10 relaxation, 5 runs (12 atoms): from 7 s (36 k-points, 2 steps) to 30 s (24 k-points, 12 steps) on 16 vCPUs (Intel Xeon), summing to 67 s.", "r²SCAN+rVV10 relaxation (12 atoms, 16 k-points, 14 steps): 26 s on 4 vCPUs (Intel Xeon).", "r²SCAN+rVV10 single point with band energies, 2 runs (12 atoms, 36 k-points): 9 s (bands at 78 k-points) and 13 s (bands at 25 k-points) on 16 vCPUs.", "r²SCAN+rVV10 single point with band energies (12 atoms, 36 k-points, bands at 10 k-points): 26 s on 4 vCPUs (Intel Xeon).", "r²SCAN+rVV10+SOC single point with band energies (12 atoms, 20 k-points, bands at 11 k-points): 15 s on 16 vCPUs (Intel Xeon).", "Together these used 35 vCPU-minutes."]}}